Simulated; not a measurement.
{"formula": "Tl2PbGeS4", "space_group": "P2_1/c", "property": "effective masses", "method": {"name": "r²SCAN+rVV10 without spin–orbit coupling or phonons, as the bare bands' conductivity masses, averaged over each edge's carriers at 300 K", "program": "The DFT code and BoltzTraP2 26.3.1", "known_error": "Without spin–orbit coupling, masses in compounds of Tl, Pb, Bi, Po or At can be far off, and in our tests on two lead chalcogenides were about four times the measured ones or more."}, "notes": ["A carrier's mass is the harmonic mean over directions.", "The distance to the next band is the least at one k-point, among the states within 0.1 eV of the edge.", "Spin–orbit coupling on its heavy atoms can change the masses markedly.", "Coordinates of k are in the reciprocal axes of the conventional cell.", "The remaining notes are on the crystal's structure and ground state.", "The gap in r²SCAN+rVV10 is typically 20 to 30% too narrow, by our tests.", "With spin–orbit coupling a gap in r²SCAN+rVV10 is usually too narrow, so it needn't be nearer the real one than the gap without."], "caution": "Some of these results are doubtful; see the notes after them.", "values": {"electron_mass_mₑ": 0.61, "electron_masses_by_direction_mₑ": {"at 4° from a": 0.48, "along b": 0.57, "at 4° from the normal to the ab plane": 0.91}, "electron_density_of_states_mass_mₑ": 0.97, "effective_density_of_conduction_states_at_300_K_per_cm3": 2.4e+19, "conduction_bottom_at": "near k = (0.33, 0, 0.08)", "distance_to_the_next_conduction_band_eV": 0.03, "hole_mass_mₑ": 1.5, "hole_masses_by_direction_mₑ": {"at 12° from c": 1.2, "along b": 1.4, "at 12° from the normal to the bc plane": 2.6}, "hole_density_of_states_mass_mₑ": 4.4, "effective_density_of_valence_states_at_300_K_per_cm3": 2.3e+20, "valence_top_at": "near k = (0.25, 0, −0.15)", "distance_to_the_next_valence_band_eV": 0.0}, "structure": {"cell": {"a": 10.473, "b": 9.057, "c": 8.906, "beta": 94.06}, "sites": [["Tl", "4e", 0.0544, 0.1909, 0.0635], ["Tl", "4e", 0.2263, 0.6097, 0.9025], ["Pb", "4e", 0.4481, 0.1959, 0.1016], ["Ge", "4e", 0.26, 0.0267, 0.794], ["S", "4e", 0.0778, 0.534, 0.1758], ["S", "4e", 0.2665, 0.2262, 0.3188], ["S", "4e", 0.2939, 0.5616, 0.5255], ["S", "4e", 0.4228, 0.5325, 0.1596]], "relaxed_in": "r²SCAN+rVV10", "starting_structure": "a measured one from the Crystallography Open Database"}, "ground_state": {"method": "r²SCAN+rVV10", "program": "dft", "energy_above_hull_meV_per_atom": 0, "magnetic_order": "none"}, "notes_on_the_results": {"notes": ["The valence band comes within 0.02 eV of its top at a point near k = (0.08, 0.21, −0.04) too.", "HSE06 puts the valence top at zone-boundary point k = (0.5, 0.5, −0.5), so the holes' masses may differ from these.", "The remaining notes are on the crystal's structure and ground state.", "The ground state's band edges weren't searched for again with spin–orbit coupling, so its gap with that may be too wide."]}, "run_times": {"this_property": ["r²SCAN+rVV10 single point with band energies, 7 runs (32 atoms, 12 k-points): from 6 s (bands at 2 k-points) to 2.1 min (bands at 320 k-points) on 16 vCPUs (AMD EPYC), summing to 8.4 min.", "BoltzTraP2, band interpolation and Boltzmann transport (32 atoms, 10 bands, 621 irreducible k-points): 12 s on 4 vCPUs (AMD EPYC).", "Together these used 2.2 vCPU-hours."]}}